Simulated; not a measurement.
{"formula": "Y2Ir2Ga3", "space_group": "C2/m", "property": "relaxed structure and formation energy", "method": {"name": "r²SCAN", "program": "dft", "known_error": "On alloys and other crystals with few anions or none in our tests, it missed measured formation enthalpies by 0.05 eV per atom and volumes by 1.5% on average. Its competing phases and elements may have used any of our builds. Put on one zero, their energies agreed within 0.13 meV per atom in nine of ten, but about one magnetic run in fifty ended in another state."}, "notes": ["A learned potential took the relaxation's first steps, and DFT finished it. No distortion of lower symmetry was looked for, except any that an order of spins or orbitals brings, so the crystal may be unstable against one.", "The values with spin–orbit coupling rest on a further run, with no atom moved. All the others leave it out.", "The hull is built from a list of measured and predicted phases of these elements, in the same method. Most of those were relaxed by a learned potential and then loosely by DFT, which in a few left the potential's cell as it was.", "In our tests the cohesive energies of 22 transition metals missed by 0.4 eV per atom on average, and a compound carries its elements' errors in proportion.", "The states at the Fermi level are averaged over about 0.1 eV.", "A label such as Ga1 counts that element's sites, in the structure's order.", "The formation energy is relative to hcp Y (ferromagnetic in r²SCAN, unlike the real metal; the moments lower that metal by about 40 meV per Y atom), fcc Ir and α-Ga.", "Our list of phases has no other structure of this formula, so none was compared."], "structure": {"cell": {"a": 10.069, "b": 4.137, "c": 6.932, "beta": 114.18}, "sites": [["Y", "4i", 0.3514, 0, 0.2291], ["Ir", "4i", 0.3654, 0, 0.7981], ["Ga", "2a", 0, 0, 0], ["Ga", "4i", 0.1357, 0, 0.4445]], "relaxed_in": "r²SCAN", "before_relaxation": {"source": "a calculated one from the Alexandria database", "space_group": "C2/m", "cell": {"a": 10.074, "b": 4.186, "c": 6.957, "beta": 113.75}, "sites": [["Y", "4i", 0.3508, 0, 0.228], ["Ir", "4i", 0.3647, 0, 0.7979], ["Ga", "2a", 0, 0, 0], ["Ga", "4i", 0.1324, 0, 0.4454]]}}, "values": {"formation_energy_eV_per_atom": -0.856, "energy_above_hull_meV_per_atom": 39, "cohesive_energy_eV_per_atom": 5.29, "band_gap_eV": 0.0, "states_at_fermi_level_per_eV_per_atom": 0.44, "unenhanced_sommerfeld_coefficient_mJ_per_K2_per_mol_of_atoms": 1.05, "density_g_per_cm3": 9.72, "volume_Å3_per_atom": 18.82, "magnetic_order": "none", "formation_energy_with_spin_orbit_eV_per_atom": -0.849, "band_gap_with_spin_orbit_eV": 0.0, "states_at_fermi_level_with_spin_orbit_per_eV_per_atom": 0.44, "dimensions_of_bonding": 3, "is_polar": false, "nearest_neighbours_Å": {"Ir–Ga": 2.55, "Y–Ir": 2.93}, "neighbours": {"Y": "4 Ir (1 at 2.93, 2 at 2.96 and 1 at 3.05 Å), 8 Ga at 3.03 to 3.35 Å and 3 Y (2 at 3.64 and 1 at 3.72 Å)", "Ir": "5 Ga (2 at 2.55, 1 at 2.59 and 2 at 2.66 Å), 4 Y (1 at 2.93, 2 at 2.96 and 1 at 3.05 Å) and 1 Ir at 2.99 Å", "Ga1": "4 Ir at 2.55 Å, 2 Ga at 2.81 Å and 6 Y (2 at 3.23 and 4 at 3.31 Å) [distorted icosahedron]", "Ga2": "3 Ir (1 at 2.59 and 2 at 2.66 Å), 4 Ga (1 at 2.81, 2 at 2.95 and 1 at 3.13 Å) and 5 Y (2 at 3.03, 1 at 3.10 and 2 at 3.35 Å)"}, "lowest_mixture_of_other_formulas": [{"formula": "Y6Ir5Ga7", "space_group": "P6_3/mcm", "share_of_atoms": 0.643, "formation_energy_eV_per_atom": -0.924, "structure_is_by_analogy": true}, {"formula": "Y2Ir3Ga5", "space_group": "Ibam", "share_of_atoms": 0.357, "formation_energy_eV_per_atom": -0.843, "structure_is_from": "Alexandria"}], "energy_above_that_mixture_meV_per_atom": 39}, "notes_on_the_results": {"notes": ["The relaxed crystal is itself among the listed phases, one from Alexandria.", "No lower state came from starting with parallel or opposed spins."]}, "run_times": {"relaxation_and_ground_state": ["The learned potential PET-MAD, first guess at the structure, which DFT may not use (7 atoms): 12 s on 4 vCPUs (AMD EPYC).", "r²SCAN single point, 8 runs (7 atoms): from 9 s (240 k-points, light settings) to 22 s (240 k-points, spin-polarised, light settings) on 4 vCPUs (AMD EPYC), summing to 1.9 min.", "r²SCAN single point, 5 runs: from 10 s (7 atoms, 720 k-points) to 15 s (14 atoms, 120 k-points, spin-polarised, light settings) on 16 vCPUs (AMD EPYC), summing to 63 s.", "r²SCAN relaxation (7 atoms, 288 k-points, 6 steps): 14 s on 16 vCPUs (AMD EPYC).", "r²SCAN single point with band energies (7 atoms, 400 k-points, bands at 482 k-points): 13 s on 16 vCPUs (AMD EPYC).", "r²SCAN single point with density of states (7 atoms, 144 k-points, 1,152-point k-mesh for the density of states): 12 s on 16 vCPUs (AMD EPYC).", "r²SCAN+SOC single point with density of states (7 atoms, 144 k-points, 1,152-point k-mesh for the density of states): 27 s on 16 vCPUs (AMD EPYC).", "Together these used 43 vCPU-minutes."]}}